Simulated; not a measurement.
{"formula": "LaMg2Cu2Sn2", "space_group": "R-3m", "property": "optical response and colour of a metal", "method": {"name": "r²SCAN", "program": "dft", "known_error": "In our tests on 21 metals, its reflectance near 633 nm missed the measured one by 4 percentage points in the median, but by 19 to 28 in copper, TiN and AuAl₂, and in an earlier test by 38 in VN."}, "notes": ["The spectrum is that of independent particles, without local fields or spin–orbit coupling. The free electrons' damping isn't calculated, but taken as 0.1 eV. The transitions between bands are smeared by 0.1 eV, and their lifetimes, which would smooth peaks and dips, are left out.", "A reflectance is a flat surface's at normal incidence, and the colour is that of its mirror reflection in daylight. They and ε are means over polarisations. The film is free-standing and has that mean ε, and the sunlight is AM1.5G. The sphere is far smaller than the wavelength, and a value for a range is a mean over photon energy. The dip is the lowest clear local minimum from 390 to 750 nm, and its place is only rough.", "r²SCAN puts the filled d bands of Cu too high, so any transitions from them begin too low, in a true metal by some tenths of an eV. r²SCAN misplaces the f levels of La, so the transitions from or to them are unreliable.", "The lowest plasmon is taken as the first energy at which ε₁ rises through zero with an ε₂ under 2, or under 5 if that zero is sharp. The strongest peak of energy loss can lie far higher. Over 8 eV ε₁ often grazes zero, so the plasmon can be many eV wide, and another zero could have counted. Its energy hasn't been tested against measurement."], "structure": {"cell": {"a": 4.526, "c": 26.024}, "sites": [["La", "3a", 0, 0, 0], ["Mg", "6c", 0, 0, 0.1349], ["Cu", "6c", 0, 0, 0.4174], ["Sn", "6c", 0, 0, 0.252]], "relaxed_in": "r²SCAN", "starting_structure": "a calculated one from the Alexandria database"}, "values": {"unscreened_plasma_energy_of_free_electrons_eV": 3.63, "least_unscreened_plasma_energy_over_polarisations_eV": 3.16, "polarisation_of_plasmon_and_onset": "across c", "lowest_plasmon_eV": 13.02, "interband_onset_eV": null, "reflectance_percent": {"450 nm": 52, "550 nm": 46, "633 nm": 40, "650 nm": 41}, "permittivity_at_633_nm": {"ε1": 6.6, "ε2": 12}, "dip_in_reflectance": {"wavelength_nm": 630, "reflectance_percent": 40}, "interband_ε2": {"0.5 eV": 3.6, "0.75 eV": 9.4, "1 eV": 18, "1.25 eV": 26, "1.5 eV": 25, "2 eV": 12, "3 eV": 20, "5 eV": 6.9}, "colour_CIELAB": {"L*": 73, "a*": -3, "b*": -7, "C*": 8}, "sunlight_absorbed_by_an_opaque_piece_percent": 50, "daylight_through_a_10_nm_film_percent": 26, "width_of_hyperbolic_range_eV": 0.0, "absorption_of_a_small_sphere_in_water_um2_per_um3": {"400 to 700 nm": 11, "700 to 1350 nm": 5.1}, "mean_interband_ε2_from_800_to_2500_nm": 17}, "ground_state": {"method": "r²SCAN", "program": "dft", "energy_above_hull_meV_per_atom": 46, "magnetic_order": "none"}, "notes_on_the_results": {"notes": ["The free electrons' plasma energy is 3.63 eV (3.8 across c and 3.2 along c). The plasmon is given for light polarised across c, where the crystal conducts best. That polarisation's ε₁ first rises through zero at 0.68 eV, but with an ε₂ of 13 that is too damped to count as a plasmon. The lowest zero that is sharp, or has little loss, is the plasmon at 13.02 eV.", "Up to 8 eV, the mean ε₂ of the transitions between bands has local peaks of 28 at 1.4 eV and 22 at 2.6 eV. For light polarised across c, the ε₂ of the transitions between bands is already over 1 at 0.3 eV, the lowest energy that is looked at, so no onset is given. A clear window, in which it stays under 1 just above the plasmon, is looked for only where the plasmon lies under 5 eV.", "At 633 nm, depending on the polarisation, it reflects 42% across c and 36% along c, a contrast of 6 points.", "Between 0.5 and 5 eV, a small sphere of it in water absorbs with its most prominent peak at 1.84 eV, where its cross-section for each volume is 11 μm² per μm³ and ε is 4.3 + 11i for the polarisation that absorbs most. By 5 eV that cross-section has risen further, to 76. The sphere's plasmon needs ε₁ near −3.5 and a small ε₂.", "From 3.45 eV to 3.73 eV, ε₁ is negative for one polarisation and positive for another, and that is the widest of several such stretches. But to count as hyperbolic it has to be larger in size than ε₂ in both, and no such range is 0.05 eV wide. Within that stretch it comes nearest at 3.60 eV, where ε is −5.1 + 14i across c and 1.9 + 15i along c."]}, "run_times": {"this_property": ["r²SCAN single point with independent-particle optics (7 atoms, 400 k-points, 105 bands, k·p interpolation between the k-points): 66 s on 4 vCPUs (AMD EPYC)."]}}